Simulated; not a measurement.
{"formula": "MgZrSb2", "space_group": "Imm2", "property": "Bader charges", "method": {"name": "r²SCAN+rVV10, with Bader's analysis of the density", "program": "our DFT code", "known_error": "In our tests on over 100 crystals, our DFT code's and VASP's mean charges of an element differed by 0.01 e in the median, and by about 0.3 e at most, in perchlorates, where our DFT code's match a calculation with all the electrons."}, "notes": ["Sites are numbered by element in the order of the structure's list, and are given only where an element's atoms differ by 0.05 e or more.", "A Bader charge is not an oxidation state: in a salt it's usually smaller, and in an alloy it also counts how the atoms share the space.", "Our own script averages the atoms' charges, and gives any maximum of the density on a bond between two like atoms of a non-metal or metalloid to those atoms.", "Electrons between the atoms, as in an electride, count as an atom's unless the density has a maximum there.", "The values leave out spin–orbit coupling."], "structure": {"cell": {"a": 4.081, "b": 13.472, "c": 7.484}, "sites": [["Mg", "4d", 0, 0.1213, 0], ["Zr", "4d", 0, 0.3717, 0.0147], ["Sb", "2a", 0, 0, 0.3461], ["Sb", "2b", 0, 0.5, 0.3281], ["Sb", "4d", 0, 0.2544, 0.6805]], "relaxed_in": "r²SCAN+rVV10", "starting_structure": "a calculated one from the Alexandria database"}, "values": {"mean_charges_e": {"Mg": 1.6, "Zr": 1.54, "Sb": -1.57}, "charges_of_unlike_sites_e": {"Sb1": -1.43, "Sb2": -1.72, "Sb3": -1.56}, "mean_basin_volumes_Å3": {"Mg": 6.7, "Zr": 16.3, "Sb": 39.9}}, "ground_state": {"method": "r²SCAN+rVV10", "program": "our DFT code", "energy_above_hull_meV_per_atom": 62, "magnetic_order": "none"}, "run_times": {"this_property": ["Our DFT code, r²SCAN+rVV10 single point with Bader charges (8 atoms, 480 k-points): 13 s on 16 vCPUs (AMD EPYC)."]}}